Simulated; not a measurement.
{"formula": "Y8Ge5Se", "space_group": "I-4", "property": "Bader charges", "method": {"name": "r²SCAN, with Bader's analysis of the density", "program": "our DFT code", "known_error": "In our tests on over 100 crystals, our DFT code's and VASP's mean charges of an element differed by 0.01 e in the median, and by about 0.3 e at most, in perchlorates, where our DFT code's match a calculation with all the electrons."}, "notes": ["A Bader charge is not an oxidation state: in a salt it's usually smaller, and in an alloy it also counts how the atoms share the space.", "Our own script averages the atoms' charges, and gives any maximum of the density on a bond between two like atoms of a non-metal or metalloid to those atoms.", "Electrons between the atoms, as in an electride, count as an atom's unless the density has a maximum there."], "caution": "The crystal's structure or ground state is in some doubt; see the notes after the results.", "values": {"mean_charges_e": {"Y": 1.57, "Ge": -2.2, "Se": -1.59}, "mean_basin_volumes_Å3": {"Y": 17.2, "Ge": 34.7, "Se": 31.9}}, "structure": {"cell": {"a": 8.809, "c": 8.838}, "sites": [["Y", "8g", 0.0665, 0.1811, 0.3084], ["Y", "8g", 0.0689, 0.3129, 0.9356], ["Ge", "2a", 0, 0, 0], ["Ge", "8g", 0.1274, 0.2501, 0.6223], ["Se", "2c", 0, 0.5, 0.25]], "relaxed_in": "r²SCAN", "starting_structure": "a calculated one from the Alexandria database"}, "ground_state": {"method": "r²SCAN", "program": "our DFT code", "energy_above_hull_meV_per_atom": 57, "magnetic_order": "ferromagnetic"}, "notes_on_the_results": {"notes": ["The remaining notes are on the crystal's structure and ground state.", "DFT often gives a metal weak moments that the real one lacks, so this one's may not be real."]}, "run_times": {"this_property": ["Our DFT code, r²SCAN single point with Bader charges (14 atoms, 256 k-points, spin-polarised): 72 s on 16 vCPUs (AMD EPYC)."]}}